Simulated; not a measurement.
{"material": "amorphous SiO₂/largely crystalline HfO₂ with an oxide layer of 50% Al and 50% Ta", "family": "dipole layers between amorphous silica and largely crystalline hafnia", "design": {"dopant": "Ta", "codopant": "Al", "share": 50}, "added_cations_1e14_per_cm2": {"Al": 3.63, "Ta": 3.63}, "method": "Learned potentials made this structure. NEP89 quenched the two films, and PET-MAD relaxed them, and then, with every mass set to 25 u, melted the middle of the stack at 5000 K, held it at 3200 K for 4.5 ps, cooled it to 1400 K in 9 ps and then to 100 K, and relaxed it. r²SCAN at 500 eV (PAW, Γ point, dipole correction) then relaxed it for up to 12 steps, towards 0.12 eV/Å. Atoms tagged 0 stayed where the potentials put them, and those tagged 2 moved as one body. The undoped stacks' and crystalline oxides' values were calculated beforehand in the DFT code, with the same PAW files. A threshold shift is the vacuum step of a blank, which is the same stack with a layer of HfO₂, less this stack's.", "check_against_measurements": "This method missed its check: for six elements, differences between mean shifts were 0.32 V off, where 0.25 was allowed and predicting no change gives 0.44. That supports a large change's direction, and not its size. The other quantities are unchecked. Measured with Al alone, in other stacks: +40 mV for each 10¹⁴/cm² (Suarez-Segovia et al., IEEE Electron Device Letters), and +0.12 V for 0.56 nm of its oxide (Zheng et al., IEEE Transactions on Electron Devices, 2022).", "limits": "There is no silicon channel, gate metal or fixed charge, and the layer was put at the interface by hand. The potentials have no explicit long-range electrostatics. PET-MAD's energies favour large dipoles more than r²SCAN's do, so it probably exaggerates differences between layers. The slab's free faces can set its gap. The melt's height is fixed by an assumed volume for each oxide, which the added thickness mostly repeats.", "note": "This is one small glass. Its step scatters from glass to glass by 0.6 to 1.2 V, depending on the layer, so only the mean of many is a prediction. A state's shares are as the DFT code divides it among the atoms, and another division would give other shares.", "zero_of_the_shifts": "The blank only adds HfO₂ to HfO₂, which should shift nothing, yet its vacuum step lies 0.26 ± 0.05 V from that of the stack with no layer, for an unknown cause. So the zero of these shifts is unsure by about that much, and those from the blank were mostly more negative than the measured ones.", "threshold_shift_of_all_cells_V": {"mean": 0.101, "standard_error": 0.066, "cells": 125, "mean_from_the_stack_with_no_layer": 0.368}, "r2SCAN": {"vacuum_step_hafnia_less_silica_eV": -1.357, "slab_gap_eV": 4.076, "highest_filled_state_shares": {"Si": 0.0, "O": 0.95, "Hf": 0.05, "Al": 0.0, "Ta": 0.0}, "lowest_empty_state_shares": {"Si": 0.0, "O": 0.4, "Hf": 0.59, "Al": 0.0, "Ta": 0.0}, "threshold_shift_V": -0.039, "largest_force_left_eV_per_angstrom": 0.089, "dopants": {"Al": {"effective_coordination_number": 4.12, "oxygen_bond_angstrom": 1.78, "share_of_its_oxygens_on_Si": 0.4, "share_of_its_oxygens_on_Hf": 0.4}, "Ta": {"effective_coordination_number": 4.4, "oxygen_bond_angstrom": 1.895, "share_of_its_oxygens_on_Si": 0.47, "share_of_its_oxygens_on_Hf": 0.35}}, "Si_O_Si_bridges": 41, "oxygens_on_one_Si": 14, "O_O_bonds": 0}, "structure_from_the_learned_potentials": {"cell_angstrom": [10.5, 10.5, 29.0], "elements": "Si O O Si O O O O O O O O O O Si O O O O Si O Si O Si O O O Si O O Si O Si Si O O O O O Si O O Si Si Si Si Si O O O O O O Si Si O O O Si Si Si Si O O O O O O Si Si O O O O Hf O O Hf Hf O O Hf O O O O O Hf Hf O O Hf Hf O O Hf O O O O O Hf O O O Hf Hf Hf O O Hf O O O Hf O O O O O O O O Hf O Hf Hf Hf Hf O O O O O O O O Hf Hf Hf Hf O O O O Al Al O O Ta O O O O Al O O Ta O O O O O Ta Ta Al O O", "tags": "100111110011010010000000101011011001100100010100000110010011110011111001221221222221111112221121211121212221121212221122112211212111221212221111111111111111111111111111", "positions_angstrom": [[5.785, 5.651, 9.828], [6.033, 1.217, 6.254], [3.886, 8.082, 8.57], [3.208, 6.341, 11.57], [3.254, 0.222, 11.613], [1.381, 9.132, 12.243], [10.132, 0.089, 9.87], [6.881, 4.606, 10.479], [4.447, 2.524, 7.981], [1.002, 2.716, 5.218], [3.451, 6.18, 13.186], [8.241, 2.568, 11.76], [8.086, 0.843, 7.94], [1.351, 8.209, 9.668], [3.244, 1.565, 8.511], [6.092, 9.52, 7.786], [1.649, 5.896, 11.423], [9.304, 9.105, 7.989], [6.905, 5.936, 5.983], [1.547, 9.244, 5.821], [5.449, 5.414, 8.233], [9.769, 4.477, 8.45], [0.288, 3.91, 7.35], [2.596, 6.413, 5.944], [6.698, 2.849, 13.668], [10.462, 9.365, 5.542], [7.958, 9.415, 10.11], [6.982, 0.121, 6.957], [3.492, 7.938, 11.342], [4.352, 5.592, 10.674], [2.14, 1.703, 5.832], [9.514, 5.671, 16.149], [6.655, 8.612, 10.662], [4.805, 9.402, 8.757], [7.857, 9.764, 5.888], [8.948, 3.43, 9.36], [4.442, 2.329, 12.417], [8.753, 5.523, 7.76], [1.642, 5.239, 5.346], [3.09, 1.866, 11.589], [5.622, 3.816, 6.082], [9.032, 7.354, 5.925], [8.516, 5.862, 6.196], [8.318, 2.487, 13.415], [4.952, 2.414, 6.43], [9.61, 0.193, 13.813], [9.152, 8.893, 6.354], [4.192, 6.049, 5.925], [2.104, 0.169, 5.28], [2.278, 7.878, 5.239], [9.487, 4.816, 5.335], [3.019, 2.11, 9.991], [2.345, 1.28, 14.443], [5.515, 5.344, 6.597], [2.284, 7.912, 8.322], [5.389, 9.529, 10.248], [2.138, 6.531, 7.499], [2.01, 1.713, 7.468], [8.82, 10.271, 8.975], [2.986, 9.246, 12.139], [0.095, 5.84, 10.9], [8.329, 3.87, 10.811], [3.814, 0.082, 8.348], [1.738, 9.137, 7.425], [0.23, 5.397, 9.373], [8.126, 0.972, 14.241], [6.468, 7.133, 10.032], [1.864, 2.659, 12.181], [5.202, 2.354, 13.831], [0.465, 4.179, 5.76], [3.65, 2.209, 5.483], [6.605, 8.548, 12.282], [7.309, 10.029, 23.716], [2.061, 3.018, 23.733], [6.727, 8.169, 19.369], [2.061, 10.023, 23.721], [4.505, 6.515, 23.782], [2.891, 7.931, 19.784], [5.934, 3.018, 22.242], [9.749, 3.022, 23.779], [7.309, 3.025, 23.71], [0.688, 10.023, 22.25], [9.75, 6.525, 23.773], [3.207, 5.762, 15.902], [0.395, 9.98, 20.173], [6.957, 7.383, 17.525], [8.624, 1.739, 18.859], [4.169, 9.883, 17.895], [1.745, 4.751, 19.61], [2.061, 6.525, 23.732], [4.505, 3.013, 23.777], [0.691, 3.024, 22.259], [5.118, 4.677, 19.487], [3.3, 3.426, 19.803], [10.074, 4.773, 21.964], [9.913, 8.313, 19.396], [2.097, 8.271, 21.77], [8.584, 6.809, 19.462], [8.295, 9.515, 19.214], [5.226, 0.801, 14.567], [7.346, 8.272, 21.765], [0.958, 9.345, 16.564], [10.072, 8.274, 21.958], [6.905, 4.441, 18.289], [2.1, 4.775, 21.777], [8.604, 8.273, 23.347], [3.353, 1.266, 23.355], [10.436, 1.25, 19.28], [0.939, 6.731, 20.084], [7.347, 4.781, 21.761], [6.822, 0.996, 18.828], [4.504, 10.015, 23.78], [6.787, 2.039, 16.638], [9.75, 10.023, 23.773], [8.6, 1.273, 23.344], [7.344, 1.274, 21.758], [9.458, 4.841, 11.521], [9.444, 9.763, 12.485], [10.073, 1.276, 21.96], [4.817, 1.266, 21.958], [5.935, 10.16, 20.086], [5.279, 7.501, 14.948], [4.823, 4.769, 21.967], [3.353, 8.265, 23.355], [8.088, 6.666, 13.922], [8.125, 5.915, 17.717], [8.601, 4.773, 23.347], [3.87, 1.562, 20.087], [5.935, 10.019, 22.247], [2.176, 8.486, 18.096], [10.351, 9.97, 15.013], [1.096, 4.749, 17.788], [2.097, 1.278, 21.77], [4.821, 8.267, 21.964], [0.691, 2.969, 20.078], [7.31, 6.524, 23.726], [5.753, 2.716, 20.102], [0.691, 6.524, 22.255], [5.94, 6.519, 22.252], [3.356, 4.766, 23.36], [1.103, 5.424, 15.982], [3.205, 9.697, 16.134], [5.976, 6.412, 20.172], [6.982, 5.068, 15.799], [6.204, 10.198, 17.27], [6.759, 0.454, 15.651], [8.452, 5.212, 14.814], [1.165, 3.979, 14.759], [0.713, 0.54, 17.631], [5.872, 3.722, 16.504], [7.4, 9.358, 15.089], [9.848, 7.286, 11.129], [1.536, 7.534, 15.25], [4.711, 8.211, 18.802], [1.262, 2.494, 13.813], [4.52, 4.264, 17.615], [8.951, 3.769, 14.117], [3.368, 7.153, 14.781], [4.676, 3.296, 15.053], [10.147, 8.185, 17.477], [3.41, 5.974, 19.573], [3.549, 9.131, 13.66], [4.616, 1.34, 18.27], [0.021, 9.031, 10.989], [6.839, 7.992, 14.06], [3.524, 0.116, 14.681], [10.169, 1.69, 13.426], [3.203, 10.192, 19.718]]}, "structure_after_r2SCAN": {"cell_angstrom": [10.5, 10.5, 29.0], "elements": "Si O O Si O O O O O O O O O O Si O O O O Si O Si O Si O O O Si O O Si O Si Si O O O O O Si O O Si Si Si Si Si O O O O O O Si Si O O O Si Si Si Si O O O O O O Si Si O O O O Hf O O Hf Hf O O Hf O O O O O Hf Hf O O Hf Hf O O Hf O O O O O Hf O O O Hf Hf Hf O O Hf O O O Hf O O O O O O O O Hf O Hf Hf Hf Hf O O O O O O O O Hf Hf Hf Hf O O O O Al Al O O Ta O O O O Al O O Ta O O O O O Ta Ta Al O O", "tags": "100111110011010010000000101011011001100100010100000110010011110011111001221221222221111112221121211121212221121212221122112211212111221212221111111111111111111111111111", "positions_angstrom": [[5.816, 5.566, 9.833], [6.033, 1.217, 6.254], [3.886, 8.082, 8.57], [3.243, 6.207, 11.58], [3.24, 0.052, 11.459], [1.393, 9.013, 12.239], [10.106, 0.051, 9.918], [6.915, 4.51, 10.479], [4.447, 2.524, 7.981], [1.002, 2.716, 5.218], [3.499, 6.11, 13.193], [8.341, 2.422, 11.716], [8.086, 0.843, 7.94], [1.342, 8.178, 9.656], [3.244, 1.565, 8.511], [6.092, 9.52, 7.786], [1.678, 5.753, 11.44], [9.304, 9.105, 7.989], [6.905, 5.936, 5.983], [1.547, 9.244, 5.821], [5.449, 5.414, 8.233], [9.769, 4.477, 8.45], [0.288, 3.91, 7.35], [2.596, 6.413, 5.944], [6.788, 2.596, 13.618], [10.462, 9.365, 5.542], [7.957, 9.351, 10.099], [6.982, 0.121, 6.957], [3.473, 7.785, 11.242], [4.403, 5.457, 10.701], [2.14, 1.703, 5.832], [9.683, 5.364, 16.124], [6.664, 8.526, 10.646], [4.805, 9.402, 8.757], [7.857, 9.764, 5.888], [8.974, 3.39, 9.334], [4.527, 2.052, 12.397], [8.753, 5.523, 7.76], [1.642, 5.239, 5.346], [3.145, 1.69, 11.57], [5.622, 3.816, 6.082], [9.032, 7.354, 5.925], [8.516, 5.862, 6.196], [8.416, 2.262, 13.376], [4.952, 2.414, 6.43], [9.669, -0.047, 13.873], [9.152, 8.893, 6.354], [4.192, 6.049, 5.925], [2.104, 0.169, 5.28], [2.278, 7.878, 5.239], [9.487, 4.816, 5.335], [3.039, 2.082, 10.003], [2.439, 0.969, 14.509], [5.515, 5.344, 6.597], [2.284, 7.912, 8.322], [5.403, 9.46, 10.25], [2.138, 6.531, 7.499], [2.01, 1.713, 7.468], [8.812, 10.255, 8.99], [2.996, 9.094, 12.048], [0.122, 5.749, 10.925], [8.371, 3.766, 10.809], [3.814, 0.082, 8.348], [1.738, 9.137, 7.425], [0.232, 5.376, 9.379], [8.212, 0.772, 14.26], [6.492, 7.05, 10.012], [1.948, 2.441, 12.258], [5.301, 2.081, 13.803], [0.465, 4.179, 5.76], [3.65, 2.209, 5.483], [6.664, 8.4, 12.258], [7.518, 9.511, 23.692], [2.27, 2.5, 23.71], [6.89, 7.686, 19.372], [2.27, 9.504, 23.698], [4.713, 5.997, 23.759], [3.05, 7.45, 19.728], [6.142, 2.5, 22.218], [9.957, 2.504, 23.756], [7.517, 2.507, 23.686], [0.897, 9.505, 22.226], [9.959, 6.007, 23.75], [3.355, 5.629, 15.908], [0.595, 9.468, 20.156], [7.142, 6.952, 17.53], [8.785, 1.215, 18.794], [4.304, 9.382, 17.842], [1.95, 4.247, 19.58], [2.27, 6.007, 23.708], [4.713, 2.495, 23.754], [0.899, 2.506, 22.235], [5.283, 4.19, 19.482], [3.487, 2.911, 19.806], [10.282, 4.255, 21.94], [10.066, 7.81, 19.437], [2.306, 7.752, 21.746], [8.767, 6.28, 19.449], [8.476, 8.99, 19.266], [5.332, 0.525, 14.54], [7.554, 7.754, 21.741], [1.055, 8.948, 16.543], [10.281, 7.756, 21.934], [7.027, 4.008, 18.252], [2.309, 4.257, 21.753], [8.812, 7.755, 23.323], [3.562, 0.747, 23.331], [10.592, 0.75, 19.288], [1.137, 6.237, 20.058], [7.556, 4.262, 21.737], [6.936, 0.59, 18.804], [4.713, 9.497, 23.756], [6.854, 1.697, 16.641], [9.959, 9.505, 23.749], [8.809, 0.755, 23.32], [7.553, 0.756, 21.734], [9.49, 4.738, 11.529], [9.445, 9.56, 12.53], [10.281, 0.758, 21.936], [5.026, 0.748, 21.934], [6.1, 9.711, 20.049], [5.413, 7.322, 14.881], [5.031, 4.251, 21.943], [3.562, 7.747, 23.332], [8.198, 6.407, 13.902], [8.292, 5.468, 17.693], [8.809, 4.255, 23.323], [4.023, 1.022, 20.077], [6.144, 9.501, 22.224], [2.407, 8.053, 18.001], [10.401, 9.718, 15.075], [1.286, 4.405, 17.769], [2.306, 0.76, 21.746], [5.03, 7.749, 21.941], [0.866, 2.467, 20.047], [7.519, 6.006, 23.702], [5.951, 2.182, 20.044], [0.9, 6.006, 22.231], [6.148, 6.001, 22.228], [3.565, 4.248, 23.336], [1.282, 5.14, 15.986], [3.407, 9.166, 15.986], [6.16, 5.914, 20.158], [7.151, 4.724, 15.795], [6.328, 9.809, 17.216], [6.856, 0.155, 15.63], [8.593, 4.968, 14.791], [1.308, 3.679, 14.804], [0.958, 0.125, 17.664], [5.988, 3.395, 16.475], [7.569, 9.11, 15.043], [9.881, 7.192, 11.149], [1.567, 7.273, 15.202], [4.892, 7.742, 18.781], [1.368, 2.194, 13.876], [4.628, 3.861, 17.612], [9.068, 3.531, 14.071], [3.459, 7.064, 14.821], [4.776, 3.02, 15.02], [10.328, 7.788, 17.511], [3.601, 5.486, 19.581], [3.639, 8.951, 13.524], [4.658, 0.841, 18.23], [0.024, 8.947, 10.985], [6.979, 7.765, 14.002], [3.646, -0.178, 14.654], [10.274, 1.42, 13.447], [3.378, 9.645, 19.723]]}, "run_times": ["melt and quench of 2 cells with the learned potential PET-MAD, 64 runs (168 atoms): 2,241 to 5,120 s each on 4 vCPUs (AMD EPYC, Intel Xeon).", "r²SCAN relaxation, 128 runs (168 atoms): 85 to 1,260 s each on 16 vCPUs (AMD EPYC, Intel Xeon).", "HSE06 single point, 3 runs (168 atoms): 426 to 1,190 s each on 16 vCPUs (AMD EPYC, Intel Xeon)."]}